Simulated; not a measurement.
{"formula": "Sr", "space_group": "Fm-3m", "property": "relaxed structure and ground state", "method": {"name": "OFR2", "program": "VASP 6.6.1", "in_general": "The crystal is relaxed with density functional theory in VASP, a plane-wave PAW code, using OFR2, a meta-GGA functional that takes the density's Laplacian in place of the orbitals' kinetic energy, with spin. DFT starts from a learned potential's guess (PET-MAD or PET-OMat) where that lies near the starting structure, and from the starting structure too where the guess goes far. A few collinear magnetic orders are tried wherever a moment survives, and the relaxation keeps the starting symmetry unless such an order lowers it. All this is at 0 K, for perfectly ordered crystals, without zero-point energy, spin–orbit coupling, a Hubbard U or long-range dispersion forces. VASP gives the energies, forces and stresses, and our own optimiser moves the atoms and the cell, with the stress corrected for the finite cutoff. In our tests 14 of 17 magnets with up to four atoms gave a result, for 4 to 38 core-hours each, and most larger ones hadn't after three hours on 16 CPUs. Its stress missed its energy's slope by enough to move the volumes of elemental H, Mn and Fe by 4 to 5%, and its forces on Zr were noisy by up to 0.08 eV/Å. Two elements that it doesn't take here converged in it to energies that seem too low by over 0.1 eV per atom, and a compound could do the same."}, "structure": {"cell": {"a": 6.01}, "sites": [["Sr", "4a", 0, 0, 0]], "relaxed_in": "OFR2", "starting_structure": "a measured one from the Crystallography Open Database", "before_relaxation": {"space_group": "Fm-3m", "cell": {"a": 6.085}, "sites": [["Sr", "4a", 0, 0, 0]]}}, "values": {"volume_Å3_per_atom": 54.26, "density_g_per_cm3": 2.68, "formation_energy_eV_per_atom": 0.0, "band_gap_eV": 0.0, "magnetic_order": "none"}, "measured": ["Measured at an unlisted temperature: a = 6.085 Å (Wyckoff, Crystal Structures, volume 1, 1963; COD 9008484). The relaxed volume is 3.6% smaller."], "notes_on_the_results": {"notes": ["Relaxed Sr: space group Fm-3m, 1 atom in the primitive cell, 54.26 Å³ per atom, 2.68 g/cm³", "Neighbours: Sr has 12 Sr at 4.25 Å [cuboctahedron].", "Formation energy: 0.000 eV per atom, from fcc Sr (space group Fm-3m).", "Magnetism: no moments survive from a start with parallel spins.", "Band gap (OFR2): none, so it is a metal. The density of states at the Fermi level, averaged over about 0.1 eV, is 1.34 per eV per atom."]}, "run_times": {"this_calculation": ["VASP, OFR2 single point (1 atom, 5×5×5 k-mesh, spin-polarised, light settings): 2.7 min on 4 vCPUs (AMD EPYC).", "The learned potential PET-OMat, finite-difference Hessian to precondition DFT's relaxation, 3 runs (1 atom): 8 to 11 s each on 4 vCPUs, summing to 28 s.", "VASP, OFR2 relaxation, 3 runs (1 atom, 3 steps): from 2.9 min (6×6×6 k-mesh) to 3.8 min (2,000 k-points) on 4 vCPUs (AMD EPYC), summing to 9.9 min.", "VASP, OFR2 single point with band energies (1 atom, 9×9×9 k-mesh, bands at 83 k-points): 2.5 min on 4 vCPUs (AMD EPYC).", "Together these used 62 vCPU-minutes."]}}